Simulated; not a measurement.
{"formula": "NaIn2PaBr8", "space_group": "P2/m", "property": "refractive index and optical absorption", "method": {"name": "r²SCAN+rVV10 by independent particles, moved to HSE06's gap, without excitons, local fields, phonons or spin–orbit coupling", "program": "dft", "known_error": "In our tests on 54 crystals with direct gaps over 1.2 eV, it missed the refractive index measured below the gap by 3% on average, while Abbe numbers were about a quarter too high, and absorption near the edge was often only half the measured."}, "notes": ["The onsets share the error of HSE06's gap. In our three tests on gaps that end in an empty f level, HSE06 without spin–orbit coupling lay 0 to 1.1 eV above the measured optical gap.", "Coordinates of k are in the reciprocal axes of the conventional cell.", "The remaining notes are on the crystal's structure and ground state.", "Few compounds of Pa have been made, so a missing competing phase is likelier than usual.", "Where empty 5f levels set the gap, that in r²SCAN+rVV10 can be far narrower than a hybrid functional's, and we haven't tested it against measurement.", "With spin–orbit coupling a gap in r²SCAN+rVV10 is usually too narrow, so it needn't be nearer the real one than the gap without."], "caution": "Some of these results are doubtful; see the notes after them.", "values": {"refractive_index_at_long_wavelengths": 2.17, "electronic_permittivity": 4.71, "refractive_index_at_589_nm": 2.38, "refractive_index_at_589_nm_by_polarisation": {"at 32° from a": 2.2, "along b": 2.24, "at 33° from c": 2.67}, "birefringence_at_long_wavelengths": 0.201, "birefringence_at_589_nm": 0.474, "abbe_number": null, "onset_of_direct_absorption_at_1_per_μm_eV": 1.55, "onset_above_band_gap_eV": 0.23, "onset_of_direct_absorption_at_10_per_μm_eV": 1.86, "direct_absorption_at_589_nm_per_μm": 12, "efficiency_of_an_ideal_solar_cell_0.5_μm_thick_by_direct_absorption_percent": 24.8}, "structure": {"cell": {"a": 6.828, "b": 8.527, "c": 7.433, "beta": 90.65}, "sites": [["Na", "1a", 0, 0, 0], ["In", "2l", 0.5, 0.2409, 0.5], ["Pa", "1b", 0, 0.5, 0], ["Br", "2m", 0.2547, 0, 0.3294], ["Br", "2n", 0.1823, 0.5, 0.3207], ["Br", "4o", 0.2478, 0.2711, 0.8793]], "relaxed_in": "r²SCAN+rVV10", "starting_structure": "a calculated one from the Alexandria database"}, "ground_state": {"method": "r²SCAN+rVV10", "program": "dft", "energy_above_hull_meV_per_atom": 83, "magnetic_order": "none"}, "notes_on_the_results": {"notes": ["Every transition is moved up by 0.86 eV, which makes the least direct gap 1.33 eV, as in HSE06. That is also its band gap, to within 0.02 eV.", "The transition across r²SCAN+rVV10's least direct gap, at the zone-boundary point k = (0.5, 0, 0), is forbidden or nearly so: its Kane energy 2|p|²/m is under 0.01 eV. No transition at that point up to 3.0 eV higher has a mean Kane energy of 1 eV.", "Some polarisation reaches 1 per μm at 1.54 eV, and at 1.63 eV all of them do, a spread of 0.09 eV. The first polarisation lies along a and the last along b, 90° apart.", "Up to 8 eV, the mean ε₂, smoothed by 0.1 eV, has peaks of 3.4 at 2.2 eV, 3.1 at 4.1 eV, 3.3 at 5.2 eV and 5.6 at 6.5 eV.", "Light of 589 nm lies above the direct gap, so the index there is the real part of a complex one, which we haven't tested and which can change fast with the wavelength. The mean index doesn't rise from 656 nm to 486, where it is 2.59 and 1.79, so it has no Abbe number.", "Sunlight (AM1.5G) offers 35.4 mA/cm² above the band gap of 1.32 eV, of which a film 500 nm thick on a mirror, with no reflection at its front, absorbs 26.5. With only the radiative loss of a perfect absorber with that gap, a film's efficiency would be 24.8%. That is as uncertain as the absorption near the edge.", "The shift exceeds the gap that it corrects, so the strength of the absorption near the edge is uncertain. If p, d or f levels of Pa form a band edge, spin–orbit coupling mixes them, which can brighten a weak or forbidden transition, though not one that parity forbids, and can shrink the spread between polarisations. r²SCAN+rVV10 misplaces the f levels of Pa, so the transitions from or to them are unreliable.", "Spin–orbit coupling, which is left out, narrows the least direct gap by 0.20 eV, and may move the onsets by as much."]}, "run_times": {"this_property": ["HSE06 single point with band energies (12 atoms, 36 k-points, bands at 6 k-points): 2.9 min on 32 vCPUs (Intel Xeon).", "r²SCAN+rVV10 single point with independent-particle optics (12 atoms, 72 k-points, 138 bands, k·p interpolation between the k-points): 53 s on 16 vCPUs (Intel Xeon).", "r²SCAN+rVV10 single point with independent-particle optics (12 atoms, 72 k-points, 1 k-point for the optics, 29 empty bands): 22 s on 16 vCPUs (Intel Xeon).", "Together these used 1.9 vCPU-hours."]}}